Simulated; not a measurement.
{"kind": "a ferroelectric domain wall in a random alloy", "material": "Al₀.₇₉₂B₀.₂₀₈N", "phase": "wurtzite (P6₃mc), whose non-polar parent has flat hexagonal layers. That phase is assumed, and needn't be the stable one, nor switch in practice", "condition": "on its own relaxed lattice", "wall": "180° wall on (11-20), the armchair inversion boundary", "method": "Plane-wave PAW DFT at 0 K, with no applied field and no zero-point energy, in our DFT code, whose builds are named with the runs below. The main method is r²SCAN+rVV10, on whose forces the structures were relaxed. The periodic cell has 240 sites and two walls, and is 22 Å long. It holds one random arrangement (number 1), with the guests spread evenly over the planes, and its lattice is the single domain's, relaxed in the host's shape. The wall's energy is the mean of four walls, from two cells in which the domains have changed places, so that the alloy's local preference for either domain cancels. One wall was then put at four places, 1.5 Å apart, which climbing elastic bands join, with the wall held flat, so that all the rows of atoms in one plane reverse together. A wall that moves row by row meets lower barriers. The learned potential PET-MAD proposed starts and steps. It relaxed 6 shaken copies of each single domain, 11 of each place of the wall and several starting paths for each band, and DFT tried the lowest. A copy of a single domain in which a row had reversed wasn't counted, though in a rich alloy one can be lower. The values in r²SCAN, PBEsol, LDA and HSE06 are single points on the main method's structures, stretched as each one's lattice of the pure host is, which tend to agree better than separate relaxations would. In a rich alloy the pure host's stretch leaves the other methods under stress. VASP 6.6.1 repeated the main method's points, with its own PAW potentials at 600 eV, and a roughly converged run put another spin state of one structure 4.3 eV higher. Our DFT code's energies are on a shifted 2×2×1 k-mesh, at a cutoff of 540 eV (510 in HSE06). Its search for lower electronic states was on for each of those points, which were closed shells, without spin.", "numerical_checks": "One arrangement in a small cell is only a sample. Along one series of AlScN the wall's energy strayed from a smooth trend by up to about 20%. Barriers hold only for the cell that is named, since in AlN eight lone defects' effects on one changed by 100% of their mean size, on average, in a cell of twice the area.", "series": ["The 180° wall on (11-20), the armchair inversion boundary, in AlN alloyed with B, in arrangement 1, changing the share of its Al that is replaced", "The 180° wall on (11-20), the armchair inversion boundary, in AlN with about 21% of its Al replaced, in arrangement 1, changing the guests"], "lab_check": "No measured barrier or binding energy was found, nor any directly measured wall energy, so those are unchecked. The main method met five of six marks on walls' structure and gap, which were set beforehand. At GaN's (10-10) wall one domain's Ga layers lie 7.5 pm along c from the other's N layers, against a measured 8 ± 1 (7% less), and the wall expands by 4.7 pm, against 0 ± 4, which is the miss (1.7% of the planes' spacing; Labat et al., doi:10.1021/acsnano.5b03857). That plane is lower than (11-20), as is seen. The gap there is unchanged within 0.4%, where luminescence suggests a fall of 0.55% (arXiv:1607.04036). That met its mark only barely, so small changes of a gap shouldn't be trusted. In GaN with 31% Sc, the steps between facing columns are 2% larger for the metals, and 15% smaller for N, than those imaged in a film that its authors modelled at that share (arXiv:2312.08645).", "doubts": ["Some of these results are doubtful; see the notes after them."], "wall_energy_mJ_per_m2": {"r²SCAN+rVV10": 356, "r²SCAN": 338, "PBEsol": 355, "LDA": 379, "HSE06": 346, "r²SCAN+rVV10 in VASP": 352}, "agreement": "The methods agree on the sign of the wall's energy, and span 11% of the largest value.", "frame": "The wall lies in the xy plane, with the domain A above it and B below, and a step moves it upwards, so that B grows. From the non-polar parent, A's cations are shifted against its anions towards +x, and B's towards −x, and at a 90° wall both towards +z as well. A row is a line of atoms along x.", "steps": [{"band": 1, "cations_in_the_rows_that_reverse": {"Al": 7, "B": 1}, "top_over_its_first_and_last_end_eV": {"r²SCAN+rVV10": [1.415, 1.334], "r²SCAN": [1.415, 1.346], "PBEsol": [1.323, 1.224], "LDA": [1.36, 1.263], "HSE06": [1.41, 1.345], "r²SCAN+rVV10 in VASP": [1.436, 1.36]}, "highest_climb_between_its_images_upwards_and_downwards_eV": {"r²SCAN+rVV10": [1.74, 1.33]}}, {"band": 3, "cations_in_the_rows_that_reverse": {"Al": 9, "B": 3}, "barrier_upwards_and_downwards_eV": {"r²SCAN+rVV10": [1.734, 1.919], "r²SCAN": [1.853, 1.896], "PBEsol": [1.489, 1.837], "LDA": [1.419, 1.912], "HSE06": [1.83, 1.882], "r²SCAN+rVV10 in VASP": [1.771, 1.906]}}], "in_r²SCAN+rVV10": {"lattice_Å": {"a": 2.999, "c": 4.812}, "shift_between_the_domains_as_a_share_of_the_pure_host's": 0.978, "wall's_area_in_the_cell_Å2": 100.0, "pure_host's_wall_energy_mJ_per_m2": 299, "bonds_and_charges": {"about": "An ion's neighbours are the counter-ions within 1.27 times the mean of its three shortest bonds.", "in_a_single_domain": {"Al": {"ions_by_number_of_neighbours": {"4": 95}, "shortest_mean_longest_bond_Å": [1.812, 1.874, 1.978], "least_and_most_Bader_charge": [2.49, 2.51]}, "N": {"least_and_most_Bader_charge": [-2.51, -2.16]}, "B": {"ions_by_number_of_neighbours": {"3": 1, "4": 24}, "shortest_mean_longest_bond_Å": [1.515, 1.659, 1.851], "least_and_most_Bader_charge": [2.15, 2.21]}}, "within_2.9_Å_of_the_walls": {"Al": {"ions_by_number_of_neighbours": {"4": 51}, "shortest_mean_longest_bond_Å": [1.796, 1.87, 1.97], "least_and_most_Bader_charge": [2.49, 2.51]}, "N": {"least_and_most_Bader_charge": [-2.52, -2.26]}, "B": {"ions_by_number_of_neighbours": {"3": 3, "4": 10}, "shortest_mean_longest_bond_Å": [1.42, 1.629, 1.905], "least_and_most_Bader_charge": [2.16, 2.28]}}}}, "gap_on_the_k-mesh,_which_misses_Γ,_in_a_single_domain_and_with_the_walls_eV": {"r²SCAN+rVV10": [4.62, 4.59], "HSE06": [5.4, 5.4]}, "structure_in_r²SCAN+rVV10": {"about": "The atoms within 2.9 Å of the plane where the domains were joined, in Å.", "cell": [[9.623, 0.0, 0.0], [0.0, 10.39, 0.0], [0.051, 2.636, 22.661]], "atoms": ["Al -0.284 4.194 -2.247", "Al 2.288 5.995 -2.357", "N 0.401 5.916 -2.316", "N 2.873 4.233 -2.362", "Al -0.203 9.383 -2.320", "Al 2.192 0.662 -2.338", "N 0.334 0.745 -2.239", "N 2.821 9.253 -2.457", "B 4.428 4.104 -2.443", "Al 6.866 5.898 -2.342", "N 4.966 5.860 -2.481", "N 7.482 4.157 -2.183", "B 4.421 9.282 -2.298", "Al 6.822 0.714 -2.178", "N 4.923 0.627 -2.236", "N 7.560 9.418 -2.348", "Al -0.354 1.608 -0.739", "Al 2.332 3.337 -0.823", "N 0.388 3.275 -0.806", "N 2.922 1.560 -0.879", "Al -0.266 6.792 -0.836", "Al 2.200 8.541 -0.793", "N 0.291 8.524 -0.768", "N 2.777 6.817 -0.767", "B 4.345 1.734 -1.312", "Al 6.657 3.225 -0.750", "N 4.895 3.107 -1.289", "N 7.389 1.483 -0.561", "Al 4.651 6.810 -0.873", "Al 7.019 8.597 -0.789", "N 5.055 8.678 -0.922", "N 7.416 6.818 -0.812", "Al 0.294 9.435 0.864", "Al 2.997 0.801 0.829", "N -0.377 0.734 0.888", "N 2.214 9.509 0.821", "Al 0.432 4.200 0.789", "Al 2.864 5.932 0.836", "N -0.202 5.920 0.792", "N 2.292 4.221 0.794", "Al 5.272 9.501 0.805", "B 7.655 0.675 0.859", "N 4.799 0.830 1.054", "N 7.217 9.443 0.939", "B 5.364 4.524 1.210", "Al 7.550 5.985 0.837", "N 4.810 5.874 0.840", "N 6.788 4.277 0.808", "Al 0.292 6.862 2.311", "Al 2.759 8.580 2.333", "N -0.245 8.659 2.504", "N 2.170 6.837 2.303", "Al 0.428 1.587 2.297", "Al 2.961 3.411 2.283", "N -0.255 3.311 2.269", "N 2.276 1.674 2.311", "Al 5.336 6.893 2.368", "B 7.740 8.591 2.429", "N 4.615 8.558 2.273", "N 7.234 6.975 2.440", "B 5.452 1.238 2.247", "Al 7.486 3.326 2.255", "N 4.794 3.655 2.207", "N 6.983 1.468 2.169"]}, "notes_on_the_results": {"doubts": ["Band 1 passes a form that lies at least 328 meV below both its ends (19% of its height), which the values leave out.", "Band 2 didn't converge, so no barrier that rests on it is given."]}, "run_times": ["r²SCAN+rVV10 relaxation of the unit cell in our DFT code, with starts or steps proposed by the learned potential PET-MAD, and its Berry phases (4 atoms): 26 s on 8 vCPUs (AMD EPYC).", "r²SCAN+rVV10 relaxations and elastic bands of a clean wall in our DFT code, with starts or steps proposed by the learned potential PET-MAD (60 atoms): 322 s on 8 vCPUs (AMD EPYC).", "r²SCAN+rVV10 single points in our DFT code, with a search for lower electronic states (60 atoms): 61 s on 8 vCPUs (AMD EPYC).", "r²SCAN+rVV10 relaxations of the alloy's two single domains, in our DFT code, with starts or steps proposed by the learned potential PET-MAD (240 atoms): 671 s on 16 vCPUs (AMD EPYC).", "r²SCAN+rVV10 relaxations of the alloy with the wall at one place, in our DFT code, with starts or steps proposed by the learned potential PET-MAD, 5 runs (240 atoms): 230 to 569 s each on 16 vCPUs (AMD EPYC).", "r²SCAN+rVV10 elastic bands of one step of the wall, in our DFT code, with starts or steps proposed by the learned potential PET-MAD, 3 runs (240 atoms): 4,040 to 7,972 s each on 16 vCPUs (AMD EPYC).", "r²SCAN+rVV10 elastic band in our DFT code, repeated with more images, with starts or steps proposed by the learned potential PET-MAD, 3 runs (240 atoms): 1,071 to 2,843 s each on 16 vCPUs (AMD EPYC).", "r²SCAN+rVV10 single points in our DFT code, with a search for lower electronic states (240 atoms): 641 s on 16 vCPUs (AMD EPYC).", "r²SCAN relaxation of the unit cell in our DFT code, with starts or steps proposed by the learned potential PET-MAD, and its Berry phases (4 atoms): 22 s on 8 vCPUs (AMD EPYC).", "r²SCAN single points in our DFT code, with a search for lower electronic states (240 atoms): 389 s on 16 vCPUs (AMD EPYC).", "PBEsol relaxation of the unit cell in our DFT code, with starts or steps proposed by the learned potential PET-MAD, and its Berry phases (4 atoms): 20 s on 8 vCPUs (AMD EPYC).", "PBEsol single points in our DFT code, with a search for lower electronic states (240 atoms): 298 s on 16 vCPUs (AMD EPYC).", "LDA relaxation of the unit cell in our DFT code, with starts or steps proposed by the learned potential PET-MAD, and its Berry phases (4 atoms): 17 s on 8 vCPUs (AMD EPYC).", "LDA single points in our DFT code, with a search for lower electronic states (240 atoms): 285 s on 16 vCPUs (AMD EPYC).", "HSE06 relaxation of the unit cell in our DFT code, with starts or steps proposed by the learned potential PET-MAD (4 atoms): 19 s on 8 vCPUs (AMD EPYC).", "HSE06 single points in our DFT code, with a search for lower electronic states (240 atoms): 131 s on one H200."]}